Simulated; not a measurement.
{"formula": "CsSmZnTe3", "space_group": "Cmcm", "property": "relaxed structure and formation energy", "method": {"name": "r²SCAN+rVV10", "program": "our DFT code", "known_error": "On compounds with a large volume per atom in our tests, it missed measured formation enthalpies by 0.06 eV per atom and volumes by 1.7% on average. Its competing phases and elements may have used any of our builds. Put on one zero, their energies agreed within 0.13 meV per atom in nine of ten, but about one magnetic run in fifty ended in another state."}, "notes": ["A learned potential took the relaxation's first steps, and DFT finished it. No distortion of lower symmetry was looked for, except any that an order of spins or orbitals brings, so the crystal may be unstable against one.", "The values with spin–orbit coupling rest on a further run, with no atom moved. All the others leave it out. In our tests on six compounds, our DFT code and VASP differed by 0.01 eV per atom on average in the coupling's effect on the formation energy.", "The hull is built from a list of measured and predicted phases of these elements, in the same method. Most of those were relaxed by a learned potential and then loosely by DFT, which in a few left the potential's cell as it was.", "A label such as Te1 counts that element's sites, in the structure's order.", "The formation energy is relative to bcc Cs, rhombohedral Sm, hcp Zn and trigonal Te.", "Our list of phases has no other structure of this formula, so none was compared.", "Sm is calculated as trivalent, with its 4f electrons held in the core, so their moment and levels are left out. Its PAW file is pslibrary's, regenerated with an added f projector that was set by agreement with VASP.", "Holding 4f in the core leaves false steps in formation energy from one lanthanide to the next. The energy above the hull mostly cancels these steps. A frozen 4f shell overstates the lanthanides' contraction. In our r²SCAN tests against measured cells, insulators' volumes were typically 2% too large with Pr or Nd and 1 to 2% too small with Dy to Tm, against 0.5% too large with Y, La or Lu. Sm's empty 4f level may really lie below the conduction band, and narrow the gap.", "The gap in r²SCAN+rVV10 is typically 20 to 30% too narrow, by our tests.", "With spin–orbit coupling a gap in r²SCAN+rVV10 is usually too narrow, so it needn't be nearer the real one than the gap without.", "Its values with spin–orbit coupling are our DFT code's without it, plus the changes that VASP finds in r²SCAN, since our DFT code can't add it with our PAW files that hold 4f electrons in the core."], "structure": {"cell": {"a": 4.433, "b": 16.716, "c": 11.788}, "sites": [["Cs", "4c", 0, 0.2567, 0.25], ["Sm", "4a", 0, 0, 0], ["Zn", "4c", 0, 0.5404, 0.25], ["Te", "4c", 0, 0.9417, 0.25], ["Te", "8f", 0, 0.3749, 0.5609]], "relaxed_in": "r²SCAN+rVV10", "before_relaxation": {"source": "a measured one from the Crystallography Open Database", "space_group": "Cmcm", "cell": {"a": 4.437, "b": 16.684, "c": 11.772}, "sites": [["Cs", "4c", 0, 0.2566, 0.25], ["Sm", "4a", 0, 0, 0], ["Zn", "4c", 0, 0.5398, 0.25], ["Te", "4c", 0, 0.941, 0.25], ["Te", "8f", 0, 0.3756, 0.5599]]}}, "values": {"formation_energy_eV_per_atom": -1.314, "energy_above_hull_meV_per_atom": 0, "band_gap_eV": 1.64, "gap_is_direct": false, "least_direct_gap_eV": 1.67, "density_g_per_cm3": 5.56, "volume_Å3_per_atom": 36.39, "magnetic_order_without_4f_moments": "none", "formation_energy_with_spin_orbit_eV_per_atom": -1.301, "band_gap_with_spin_orbit_eV": 1.42, "least_direct_gap_with_spin_orbit_eV": 1.45, "dimensions_of_bonding": 3, "is_polar": false, "nearest_neighbours_Å": {"Zn–Te": 2.64, "Sm–Te": 3.1, "Cs–Te": 3.8}, "neighbours": {"Cs": "8 Te (2 at 3.80, 4 at 3.84 and 2 at 4.16 Å)", "Sm": "6 Te (2 at 3.10 and 4 at 3.13 Å) [SmTe₆ octahedron]", "Zn": "4 Te (2 at 2.64 and 2 at 2.76 Å) [ZnTe₄ tetrahedron, angles 107 to 115°]", "Te1": "2 Zn at 2.76 Å (107° apart), 2 Sm at 3.10 Å and 2 Cs at 3.80 Å", "Te2": "1 Zn at 2.64 Å, 2 Sm at 3.13 Å and 3 Cs (2 at 3.84 and 1 at 4.16 Å)"}, "shortest_distances_of_other_pairs_Å": {"Sm–Zn": 3.75}, "lowest_mixture_of_other_formulas": [{"formula": "CsSmTe2", "space_group": "R-3m", "share_of_atoms": 0.667, "formation_energy_eV_per_atom": -1.682, "structure_is_by_analogy": true}, {"formula": "ZnTe", "space_group": "F-43m", "share_of_atoms": 0.333, "formation_energy_eV_per_atom": -0.534, "structure_is_from": "the Materials Project"}], "energy_above_that_mixture_meV_per_atom": -14}, "measured": ["Measured at 153 K: a = 4.437 Å, b = 16.684 Å and c = 11.772 Å (Yao et al., Inorganic Chemistry, 2004; COD 4312031). The relaxed volume is 0.2% larger. In the measured cell, the relaxed fractional coordinates put every atom within 0.02 Å of its measured place.", "Measured: density 5.575 g/cm³ (orthorhombic, 153 K, calculated from X-ray cell).", "Measured: volume 36.31 Å³/atom (153 K, diffraction)."], "notes_on_the_results": {"notes": ["Through its 6 Te, Sm shares edges with 2 Sm and 4 Zn, and corners with 2 Sm (Sm–Te–Sm 143°). Through its 4 Te, Zn shares edges with 4 Sm, and corners with 2 Zn (Zn–Te–Zn 107°). That count leaves out Cs.", "The relaxed crystal is itself among the listed phases, one from the Materials Project, and the Materials Project or the COD lists a sample in its space group.", "No moments survive from a start with parallel spins.", "The band gap is indirect, from Γ to the zone-boundary point k = (0, 1, 0). The least direct gap lies at Γ. Here k is in the reciprocal axes of the conventional cell.", "In VASP's r²SCAN, the gap with spin–orbit coupling is 1.45 eV, against 1.68 eV without it. Its band edges weren't searched for again with spin–orbit coupling, so its gap with that may be too wide."]}, "run_times": {"relaxation_and_ground_state": ["Our DFT code, r²SCAN+rVV10 single point (12 atoms, 24 k-points, spin-polarised): 22 s on 4 vCPUs (Intel Xeon 6975P-C).", "Our DFT code, r²SCAN+rVV10 relaxation (12 atoms, 24 k-points, 6 steps): 31 s on 4 vCPUs (Intel Xeon 6975P-C).", "Our DFT code, r²SCAN+rVV10 relaxation (12 atoms, 120 k-points, 3 steps): 4 s on one H100 GPU.", "Our DFT code, r²SCAN+rVV10 single point with band energies, 2 runs (12 atoms, 24 k-points): 8 s (bands at 8 k-points) and 23 s (bands at 48 k-points) on 4 vCPUs."]}}